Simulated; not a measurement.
{"formula": "Na2UO2(BO3)", "space_group": "Cmcm", "property": "phonon spectrum", "method": {"name": "harmonic phonons by finite displacements in r²SCAN+U", "program": "The DFT code for the forces and phonopy 4.13 for the interpolation, with our own scripts for the force constants and sums", "known_error": "In our tests of r²SCAN on magnetic insulators, mostly with a U, the highest optical frequency at Γ, without any longitudinal shift, was typically 1% from the measured one and at worst 35% (17 crystals), and the entropy, which lacks the spins' part, up to 22% too low (4)."}, "notes": ["The force constants are from frozen waves at 6 distinct wavevectors, on a superlattice that is at least 11 Å across.", "The LO–TO splitting is from Born charges and ε∞ found by perturbation theory with PBEsol+U, on the crystal as relaxed in PBEsol+U, with a U of 4 eV on uranium, so the longitudinal modes and the highest frequency are less sure than the rest.", "The optical frequencies at Γ are without the shift of the longitudinal modes.", "The sums over the modes are given whether or not the crystal survives to each temperature, and leave out anharmonicity, thermal expansion and the spins' part.", "An instability between the calculated wavevectors could be missed, as could a weak one to a uniform strain.", "The Debye temperature is that of a Debye spectrum with the same mean frequency, and can lie far from the usual one, which rests on the sound waves.", "The dispersion's lines are in the reciprocal axes of the conventional cell, and run from Γ up to the wave that doubles the primitive cell. A point with * is interpolated, which is least sure for the lowest branches, and can make a real mode imaginary. At ζ = 0 the longitudinal modes have their shift for that direction.", "Wavevectors q are in the reciprocal axes of the conventional cell.", "The vibrations are calculated without spin–orbit coupling, which can shift them with such heavy atoms.", "The remaining notes are on the crystal's structure and ground state.", "The ground state's moments on uranium are the spins alone, without the orbital moments that spin–orbit coupling brings. The real moments on uranium, and their order, may be quite different, or they may vanish.", "In our tests on UO₂, CeO₂ and CeF₃, the gap in r²SCAN+U was about 1 to 3 eV too narrow (against the measured gaps in Chen and Kaltsoyannis, J. Phys. Chem. C 126, 11426, 2022; Lukens et al., Chemical Science, 2023; and Itoh et al., Journal of Luminescence, 2009).", "With spin–orbit coupling a gap in r²SCAN+U is usually too narrow, so it needn't be nearer the real one than the gap without.", "r²SCAN+U can choose the wrong magnetic order, or give one to a crystal that really has none."], "values": {"has_imaginary_modes": false, "highest_frequency_cm-1": 1428, "optical_frequencies_at_gamma_cm-1": [46, 67, 68, 82, 84, 84, 94, 116, 118, 121, 122, 158, 169, 175, 180, 189, 190, 194, 205, 210, 218, 218, 224, 249, 255, 256, 282, 283, 288, 297, 301, 303, 305, 314, 320, 567, 606, 617, 634, 652, 656, 690, 714, 717, 718, 991, 1001, 1218, 1247, 1299, 1317], "highest_longitudinal_frequency_at_gamma_cm-1": 1428, "frequencies_at_zone_boundary_cm-1": {"q = (1, 0, 1/2)": [31, 31, 61, 61, 84, 84, 104, 104, 114, 114, 117, 117, 133, 133, 173, 173, 181, 181, 184, 184, 199, 199, 211, 211, 221, 221, 267, 267, 273, 273, 285, 285, 298, 298, 306, 306, 318, 318, 589, 589, 631, 631, 662, 662, 707, 707, 751, 751, 989, 989, 1261, 1261, 1307, 1307], "q = (1, 0, 0)": [42, 56, 62, 65, 70, 77, 93, 101, 106, 107, 122, 125, 141, 142, 154, 161, 163, 166, 168, 172, 190, 209, 215, 217, 218, 238, 256, 259, 260, 277, 278, 285, 288, 301, 302, 303, 313, 324, 567, 605, 617, 641, 657, 666, 713, 731, 740, 775, 989, 1003, 1220, 1244, 1302, 1317], "q = (0, 0, 1/2)": [55, 55, 58, 58, 75, 75, 83, 83, 107, 107, 124, 124, 149, 149, 159, 159, 170, 170, 179, 179, 189, 189, 216, 216, 218, 218, 256, 256, 279, 279, 281, 281, 297, 297, 316, 316, 376, 376, 588, 588, 629, 629, 654, 654, 703, 703, 716, 716, 991, 991, 1272, 1272, 1325, 1325], "q = (1/2, 1/2, 0)": [58, 64, 68, 73, 75, 83, 84, 92, 108, 114, 117, 121, 131, 137, 140, 168, 170, 179, 180, 183, 191, 195, 212, 220, 227, 242, 271, 275, 278, 281, 283, 284, 291, 293, 311, 314, 323, 331, 579, 595, 618, 626, 665, 670, 698, 709, 719, 728, 995, 1005, 1222, 1242, 1302, 1402], "q = (1/2, 1/2, 1/2)": [60, 60, 75, 75, 88, 88, 91, 91, 109, 109, 128, 128, 153, 153, 163, 163, 169, 169, 189, 189, 198, 198, 212, 212, 221, 221, 272, 272, 276, 276, 278, 278, 299, 299, 315, 315, 349, 349, 587, 587, 632, 632, 658, 658, 705, 705, 715, 715, 995, 995, 1240, 1240, 1352, 1352]}, "dispersion_cm-1": {"(ζ, 0, 0)": {"ζ = 0": [0, 0, 0, 46, 67, 68, 82, 84, 84, 94, 118, 121, 122, 124, 158, 169, 175, 189, 189, 194, 204, 205, 210, 218, 224, 229, 249, 255, 256, 282, 283, 288, 297, 301, 305, 306, 314, 320, 567, 606, 617, 634, 656, 690, 706, 717, 718, 800, 991, 1001, 1218, 1247, 1299, 1317], "ζ = 1/2*": [34, 39, 44, 55, 71, 72, 89, 92, 102, 109, 111, 119, 128, 141, 162, 163, 167, 168, 178, 191, 195, 205, 206, 222, 226, 233, 254, 255, 256, 280, 282, 283, 298, 301, 301, 308, 309, 322, 567, 605, 606, 637, 676, 690, 695, 722, 723, 789, 990, 1002, 1219, 1245, 1301, 1317], "ζ = 1": [42, 56, 62, 65, 70, 77, 93, 101, 106, 107, 122, 125, 141, 142, 154, 161, 163, 166, 168, 172, 190, 209, 215, 217, 218, 238, 256, 259, 260, 277, 278, 285, 288, 301, 302, 303, 313, 324, 567, 605, 617, 641, 657, 666, 713, 731, 740, 775, 989, 1003, 1220, 1244, 1302, 1317]}, "(0, ζ, 0)": {"ζ = 0": [0, 0, 0, 46, 67, 68, 82, 84, 84, 116, 118, 121, 122, 129, 158, 169, 175, 180, 189, 189, 194, 208, 210, 218, 218, 224, 249, 256, 263, 283, 288, 297, 301, 303, 305, 314, 320, 396, 567, 606, 617, 634, 652, 656, 690, 714, 718, 718, 992, 1001, 1218, 1247, 1299, 1428], "ζ = 1/2*": [54, 61, 65, 69, 74, 79, 84, 101, 112, 114, 118, 120, 129, 131, 135, 169, 173, 178, 180, 183, 195, 195, 210, 220, 225, 244, 271, 277, 278, 281, 281, 288, 288, 298, 308, 311, 314, 353, 579, 595, 621, 639, 657, 665, 676, 704, 719, 743, 995, 1005, 1222, 1243, 1301, 1410], "ζ = 1": [42, 56, 62, 65, 70, 77, 93, 101, 106, 107, 122, 125, 141, 142, 154, 161, 163, 166, 168, 172, 190, 209, 215, 217, 218, 238, 256, 259, 260, 277, 278, 285, 288, 301, 302, 303, 313, 324, 567, 605, 617, 641, 657, 666, 713, 731, 740, 775, 989, 1003, 1220, 1244, 1302, 1317]}, "(0, 0, ζ)": {"ζ = 0": [0, 0, 0, 59, 67, 68, 82, 84, 84, 94, 116, 118, 121, 122, 158, 169, 175, 180, 189, 189, 194, 205, 210, 218, 218, 231, 249, 255, 282, 283, 285, 288, 301, 303, 305, 314, 320, 409, 568, 606, 617, 634, 652, 656, 690, 714, 717, 718, 991, 1001, 1247, 1299, 1317, 1318], "ζ = 1/4*": [29, 35, 61, 62, 74, 76, 82, 84, 91, 94, 117, 126, 128, 130, 161, 170, 171, 174, 184, 190, 196, 198, 207, 207, 225, 228, 251, 257, 276, 281, 283, 288, 293, 304, 311, 315, 340, 401, 574, 601, 622, 634, 653, 656, 693, 713, 715, 717, 989, 997, 1255, 1289, 1320, 1323], "ζ = 1/2": [55, 55, 58, 58, 75, 75, 83, 83, 107, 107, 124, 124, 149, 149, 159, 159, 170, 170, 179, 179, 189, 189, 216, 216, 218, 218, 256, 256, 279, 279, 281, 281, 297, 297, 316, 316, 376, 376, 588, 588, 629, 629, 654, 654, 703, 703, 716, 716, 991, 991, 1272, 1272, 1325, 1325]}}, "density_of_states": {"bin_width_cm-1": 100, "percent_of_modes": [14, 26, 22, 9, 0, 3, 10, 6, 0, 3, 1, 0, 4, 3, 0]}, "mean_frequency_cm-1": 388, "mean_frequency_by_element_cm-1": {"Na": 158, "U": 145, "B": 900, "O": 426}, "debye_temperature_of_the_mean_frequency_K": 744, "widest_gap_cm-1": 213, "branch_groups": [{"branches": 38, "range_cm-1": [0, 409], "kinetic_energy_percent": {"O": 51, "Na": 32, "U": 15}}, {"branches": 4, "range_cm-1": [567, 641], "kinetic_energy_percent": {"O": 88, "B": 11}}, {"branches": 6, "range_cm-1": [652, 800], "kinetic_energy_percent": {"O": 68, "B": 27}}, {"branches": 2, "range_cm-1": [987, 1005], "kinetic_energy_percent": {"O": 100}}, {"branches": 4, "range_cm-1": [1218, 1428], "kinetic_energy_percent": {"B": 73, "O": 27}}], "zero_point_energy_meV_per_atom": 72.1, "vibrational_free_energy_meV_per_atom": {"50 K": 72, "100 K": 69, "200 K": 57, "298 K": 37, "600 K": -60, "1000 K": -243}, "vibrational_entropy_J_per_K_mol_atoms": {"50 K": 2.3, "100 K": 7.3, "200 K": 16.3, "298 K": 23.2, "600 K": 37.6, "1000 K": 49.5}, "isochoric_heat_capacity_J_per_K_mol_atoms": {"50 K": 4.5, "100 K": 10.1, "200 K": 15.8, "298 K": 18.6, "600 K": 22.4, "1000 K": 23.9}, "isochoric_specific_heat_at_298_K_J_per_g_K": 0.447, "mean_on_site_force_constant_N_per_m": {"Na": 41, "U": 561, "B": 623, "O": 258}, "rms_displacement_along_one_axis_at_298_K_Å": {"Na": 0.161, "U": 0.068, "B": 0.086, "O": 0.118}, "rms_displacement_along_one_axis_at_0_K_Å": {"Na": 0.077, "U": 0.027, "B": 0.054, "O": 0.066}, "rms_displacement_by_axis_at_298_K_Å": {"Na": {"a": 0.129, "b": 0.208, "c": 0.136}, "U": {"a": 0.082, "b": 0.062, "c": 0.06}, "B": {"a": 0.117, "b": 0.066, "c": 0.066}, "O": {"a": 0.144, "b": 0.102, "c": 0.104}}}, "structure": {"cell": {"a": 9.941, "b": 6.626, "c": 6.972}, "sites": [["Na", "8e", 0.1873, 0, 0], ["U", "4c", 0, 0.356, 0.25], ["B", "4c", 0, 0.802, 0.25], ["O", "4c", 0, 0.0074, 0.25], ["O", "8f", 0, 0.3075, 0.5826], ["O", "8g", 0.1924, 0.3424, 0.25]], "relaxed_in": "r²SCAN+U (U = 1 eV on uranium)", "starting_structure": "a calculated one from the Open Quantum Materials Database"}, "ground_state": {"method": "r²SCAN+U", "program": "dft", "energy_above_hull_meV_per_atom": 0, "magnetic_order": "antiferromagnetic"}, "notes_on_the_results": {"notes": ["The zone's boundary is listed only where a wave doubles the cell. The softest mode there has 43% of its kinetic energy on O, 39% on Na and 14% on U.", "The forces are those of its calculated antiferromagnetic order at 0 K."]}, "run_times": {"this_property": ["r²SCAN+U single point, 74 runs (spin-polarised): from 32 s (18 atoms, 128 k-points) to 4.4 min (36 atoms, 64 k-points) on 16 vCPUs, summing to 3.2 h.", "PBEsol+U single point, 5 runs (18 atoms, spin-polarised): from 16 s (36 k-points, light settings) to 69 s (180 k-points) on 4 vCPUs (AMD EPYC), summing to 2.4 min.", "PBEsol+U search for the lowest filling of the orbitals, 2 runs (18 atoms, 3×3×3 k-mesh, spin-polarised, light settings): 11 to 37 s each on 4 vCPUs (AMD EPYC).", "PBEsol+U relaxation (18 atoms, 48 k-points, spin-polarised, 7 steps): 44 s on 16 vCPUs (AMD EPYC).", "PBEsol+U single point with band energies, 2 runs (18 atoms, 180 k-points, spin-polarised): 27 s (bands at 29 k-points) and 32 s (bands at 68 k-points) on 16 vCPUs (AMD EPYC).", "PBEsol+U DFPT permittivity and Born charges with their ground state (18 atoms, 48 k-points, spin-polarised): 2.3 min on 16 vCPUs (AMD EPYC).", "phonopy, phonon spectrum and thermal properties from given force constants (18 atoms): 3 s on 4 vCPUs (AMD EPYC).", "phonopy, phonon density of states from given force constants (18 atoms): 2 s on 4 vCPUs (AMD EPYC).", "phonopy, phonon dispersion from given force constants (18 atoms): 1 s on 4 vCPUs (AMD EPYC).", "Together these used 53 vCPU-hours."]}}